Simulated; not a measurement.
{"series": "Adatoms on Ta(110) with Zr in a quarter of its top layer", "what_changes": "the adatom", "about": "These values are gathered from the members' own records, and the series may have further members that aren't given here. A pair of members is compared in the methods that have both. The methods disagree on it if two put it in opposite orders, each by more than any stated margin, and it's otherwise too close to tell if one is within that margin. Signs are counted likewise. A percentage is null where the mean size is within the margin. Agreement between methods doesn't show that they're right.", "quantities": [{"quantity": "barrier for hopping, in the easiest direction, in eV", "methods_and_checks": ["Plane-wave PAW in the DFT code. Sites and paths were searched on a learned potential that was corrected to each member's first method, and were converged in every semilocal one, while any hybrid's values are single points. A barrier for hopping is the highest saddle on the lowest route that was found from the adatom's lowest site to a copy of it, less that site's energy. On flat faces, mostly of metals, r²SCAN+rVV10's barriers have a median error of 26% against 87 measurements, which misses our mark of 20%. No strained, capped, alloyed or partly covered metal was among them."], "members": [{"member": "Co", "note": "Its own record lists a doubt.", "r²SCAN+rVV10": 1.014, "PBEsol": 1.086, "RPBE": 1.009}, {"member": "Cu", "note": "Its own record lists a doubt.", "r²SCAN+rVV10": 0.698, "PBEsol": 0.692, "RPBE": 0.604}, {"member": "Mo", "note": "Its own record lists a doubt.", "r²SCAN+rVV10": 1.36, "PBEsol": 1.384, "RPBE": 1.348}, {"member": "Ru", "note": "Its own record lists a doubt.", "r²SCAN+rVV10": 1.389, "PBEsol": 1.341, "RPBE": 1.278}, {"member": "W", "note": "Its own record lists a doubt.", "r²SCAN+rVV10": 1.616, "PBEsol": 1.605, "RPBE": 1.554}], "agreement": {"margin": 0.02, "all methods": {"on_each_member's_sign": {"agree": 5, "disagree": 0}, "on_each_pair's_order": {"agree": 9, "disagree": 1}}, "PBEsol against r²SCAN+rVV10": {"on_each_member's_sign": {"agree": 5, "disagree": 0}, "on_each_pair's_order": {"agree": 9, "disagree": 1}, "mean_difference": 0.0062, "mean_absolute_difference_as_percent_of_the_mean_size": 2.6, "mean_absolute_difference_in_changes_between_members_as_percent_of_their_mean_size": 12.4}, "RPBE against r²SCAN+rVV10": {"on_each_member's_sign": {"agree": 5, "disagree": 0}, "on_each_pair's_order": {"agree": 9, "disagree": 1}, "mean_difference": -0.0568, "mean_absolute_difference_as_percent_of_the_mean_size": 4.7, "mean_absolute_difference_in_changes_between_members_as_percent_of_their_mean_size": 13.3}}}, {"quantity": "adsorption energy, in eV", "methods_and_checks": ["Plane-wave PAW in the DFT code. Sites and paths were searched on a learned potential that was corrected to each member's first method, and were converged in every semilocal one, while any hybrid's values are single points. An adsorption energy is from the clean slab and the free atom, and is negative where the atom binds. Against 26 measured adsorption energies of metal atoms, nearly all on metals, r²SCAN+rVV10's median error is 26% (0.53 eV; always guessing the measured median gives 15%), and it binds too strongly in 21. That misses our mark of 10%."], "members": [{"member": "Co", "note": "Its own record lists a doubt.", "r²SCAN+rVV10": -4.789, "PBEsol": -5.712, "RPBE": -4.507}, {"member": "Cu", "note": "Its own record lists a doubt.", "r²SCAN+rVV10": -4.216, "PBEsol": -4.097, "RPBE": -3.371}, {"member": "Mo", "note": "Its own record lists a doubt.", "r²SCAN+rVV10": -4.972, "PBEsol": -5.936, "RPBE": -4.803}, {"member": "Ru", "note": "Its own record lists a doubt.", "r²SCAN+rVV10": -7.128, "PBEsol": -7.912, "RPBE": -6.593}, {"member": "W", "note": "Its own record lists a doubt.", "r²SCAN+rVV10": -6.605, "PBEsol": -7.339, "RPBE": -6.178}], "agreement": {"margin": 0.02, "all methods": {"on_each_member's_sign": {"agree": 5, "disagree": 0}, "on_each_pair's_order": {"agree": 10, "disagree": 0}}, "PBEsol against r²SCAN+rVV10": {"on_each_member's_sign": {"agree": 5, "disagree": 0}, "on_each_pair's_order": {"agree": 10, "disagree": 0}, "mean_difference": -0.657, "mean_absolute_difference_as_percent_of_the_mean_size": 12.7, "mean_absolute_difference_in_changes_between_members_as_percent_of_their_mean_size": 30.8}, "RPBE against r²SCAN+rVV10": {"on_each_member's_sign": {"agree": 5, "disagree": 0}, "on_each_pair's_order": {"agree": 10, "disagree": 0}, "mean_difference": 0.452, "mean_absolute_difference_as_percent_of_the_mean_size": 8.1, "mean_absolute_difference_in_changes_between_members_as_percent_of_their_mean_size": 21.0}}}]}